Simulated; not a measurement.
{"formula": "Cs3AgCo2Br8", "space_group": "P-3m1", "property": "magnetic ground state among collinear orders", "method": {"name": "r²SCAN+U+rVV10 (U = 2.3 eV on Co)", "program": "dft", "known_error": "On oxides and halides with a U in our tests, it told rightly whether a magnet has a net moment or is an antiferromagnet in 158 of 184, missed measured ordered moments by 0.3 μB on average, and gave an order to 10 of 11 that really have none. Its competing phases and elements may have used any of our builds. Put on one zero, their energies agreed within 0.13 meV per atom in nine of ten, but about one magnetic run in fifty ended in another state."}, "notes": ["The moments are spins alone, and a site's is that within a sphere whose radius is about 0.4 of its atom's shortest bond.", "A label such as Br1 counts that element's sites, in the structure's order.", "In our tests on five chlorides and bromides, the gap in r²SCAN with a U was up to 1.5 eV too narrow."], "caution": "Some of these results are doubtful; see the notes after them.", "structure": {"cell": {"a": 7.566, "c": 9.86}, "sites": [["Cs", "1a", 0, 0, 0], ["Cs", "2d", "1/3", "2/3", 0.3746], ["Ag", "1b", 0, 0, 0.5], ["Co", "2d", "1/3", "2/3", 0.7849], ["Br", "2d", "1/3", "2/3", 0.0244], ["Br", "6i", 0.1641, 0.8359, 0.6864]], "relaxed_in": "r²SCAN+U+rVV10 (U = 2.3 eV on Co)", "starting_structure": "a calculated one from the Alexandria database"}, "values": {"magnetic_order": "antiferromagnetic", "kind_of_order_is_decided_in_this_method": true, "net_moment_μB_per_formula_unit": 0.0, "site_moments_μB": {"Co": [2.57, -2.57], "Br1": [0.04, -0.04], "Br2": [0.03, -0.03]}, "list_of_orders": [{"order": "the ground state's order (spins opposed in 2/3 of the Co–Co pairs at 6.09 Å and 2/3 at 7.12 Å)", "energy_meV_per_magnetic_atom": -6.5}, {"order": "spins opposed in 1/3 of the Co–Co pairs at 6.09 Å and 2/3 at 7.12 Å", "energy_meV_per_magnetic_atom": -6.5}, {"order": "spins opposed in 1/3 of the Co–Co pairs at 6.09 Å and 1/3 at 7.12 Å", "energy_meV_per_magnetic_atom": -5.2}, {"order": "spins opposed in 2/3 of the Co–Co pairs at 6.09 Å and 1/3 at 7.12 Å", "energy_meV_per_magnetic_atom": -5.2}, {"order": "spins opposed in all of the Co–Co pairs at 6.09 Å and all at 7.12 Å", "energy_meV_per_magnetic_atom": -3.1}, {"order": "parallel spins", "energy_meV_per_magnetic_atom": 0}]}, "ground_state": {"method": "r²SCAN+U+rVV10", "program": "dft", "energy_above_hull_meV_per_atom": 31}, "notes_on_the_results": {"notes": ["By their coarse meshes of k-points, the list's energies can be several meV off.", "Spins are opposed in 2/3 of the Co–Co pairs at 6.09 Å and in 2/3 at 7.12 Å. The spins form alternating (110) layers, 3.8 Å apart. With its spins parallel, the net moment is 6.00 μB per formula unit, which counts the spin outside the spheres too.", "This is the lowest state found from nine collinear starts. The list's distances and energies, per Co, are from rougher runs with fewer k-points, on the structure relaxed from parallel spins. With the full k-points, and relaxed only where that promised a gain, this state lies 6.5 meV per Co below parallel spins. Relaxing this order promised next to no gain, so its structure is the one to which the parallel start relaxed. The list leaves out further states, from −3.0 up.", "The electrons with a U may settle in several states, and this is the lowest that a search found in this cell."]}}